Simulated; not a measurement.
{"formula": "Ag5Cr2Cl12", "space_group": "C2/m", "property": "plasma frequency and Fermi velocity", "method": {"name": "r²SCAN+U (U = 1 eV on Cr)", "program": "The DFT code and BoltzTraP2 26.3.1", "known_error": "In our tests on 28 metals, its plasma frequencies missed the measured ones by 13% in the median and were mostly too high, most of all in the magnets Fe and FeSn, at 1.7 and 2.6 times the measured."}, "notes": ["BoltzTraP2 interpolated the bands from 396 irreducible k-points. The sums over the Fermi surface are at 300 K, without spin–orbit coupling. The plasma frequency is Drude's, unscreened. All electrons are taken to have one mean free path λ, which isn't calculated. Correlations that make electrons heavier are left out.", "These figures depend on the U, and this method can leave a real Mott insulator metallic.", "These are the figures of the magnetic order that is given, and can change much with that order.", "The remaining notes are on the crystal's structure and ground state.", "r²SCAN+U can choose the wrong magnetic order, or give one to a crystal that really has none."], "caution": "Some of these results are doubtful; see the notes after them.", "values": {"plasma_frequency_eV": 1.34, "rms_fermi_velocity_1e5_m_per_s": 4.4, "resistivity_times_mean_free_path_1e-16_ohm_m2": 119, "lowest_plasma_frequency_eV": 0.09, "highest_plasma_frequency_eV": 2.3, "resistivity_times_mean_free_path_along_best_axis_1e-16_ohm_m2": 40.6, "resistivity_times_mean_free_path_along_worst_axis_1e-16_ohm_m2": null, "spin_polarisation_of_current_percent": 1}, "structure": {"cell": {"a": 14.042, "b": 7.088, "c": 9.159, "beta": 104.34}, "sites": [["Ag", "2a", 0, 0, 0], ["Ag", "4i", 0.2668, 0, 0.7896], ["Ag", "4i", 0.2958, 0, 0.1293], ["Cr", "4h", 0, 0.2508, 0.5], ["Cl", "4i", 0.0316, 0, 0.3443], ["Cl", "4i", 0.4691, 0, 0.6589], ["Cl", "8j", 0.1323, 0.2454, 0.0397], ["Cl", "8j", 0.1667, 0.2595, 0.627]], "relaxed_in": "r²SCAN+U (U = 1 eV on Cr)", "starting_structure": "a calculated one from the Alexandria database"}, "ground_state": {"method": "r²SCAN+U", "program": "dft", "energy_above_hull_meV_per_atom": 35, "magnetic_order": "ferromagnetic", "kind_of_order_is_decided_in_this_method": false}, "notes_on_the_results": {"notes": ["The plasma frequency is 2.30 eV along b, 0.33 along [101] and 0.09 at 22° from c, with a root mean square of 1.34.", "The resistivity times λ is 40.6 × 10⁻¹⁶ Ω m² along b, 2000 along [101] and 25000 at 22° from c, with a harmonic mean of 119. A product of over 999 isn't given as a value, since it is only rough, and the k-mesh's noise can make it far too low.", "The mean plasma frequency is 0.96 eV for the majority spin and 0.94 eV for the minority spin, which add in squares. In these sums the two spins have 0.04 and 0.04 states per eV and atom, with root-mean-square velocities of 4.43 and 4.36 × 10⁵ m/s. With one relaxation time, the current's spin polarisation is 1%, in favour of the majority spin.", "A plasma frequency under 0.2 eV may be mostly the k-mesh's noise.", "Its free electrons move almost only along one direction. Such a metal often opens a gap by a Peierls distortion, which needs a larger cell or less symmetry than the relaxation allows.", "The remaining notes are on the crystal's structure and ground state.", "The magnetic order is undecided, since the lowest states are too close to rank with confidence.", "The crystal comes out as a metal with its U, which suits insulators: a U favours moments, and an order of charges or orbitals that would open a gap can be missed."]}, "run_times": {"this_property": ["r²SCAN+U single point with band energies, 6 runs (19 atoms, 240 k-points, spin-polarised): from 28 s (bands at 58 k-points) to 2.5 min (bands at 320 k-points) on 16 vCPUs, summing to 6.4 min.", "BoltzTraP2, band interpolation and Boltzmann transport, 3 runs (19 atoms, 5 bands): from 2 s (138 irreducible k-points) to 3 s (58 irreducible k-points) on 4 vCPUs (AMD EPYC), summing to 7 s.", "Together these used 1.7 vCPU-hours."]}}